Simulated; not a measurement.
{"formula": "CaCuO2", "space_group": "P4/mmm", "property": "barrier to an ion's migration", "of": {"ion": "Ca", "charge": 2, "mechanism": "vacancy", "path": "the easiest"}, "method": {"name": "r²SCAN in a supercell, on paths from nudged elastic bands in the learned potential PET-OMat", "program": "The DFT code, with UPET 0.3.1 and ASE 3.30 for the paths", "known_error": "For doubly charged ions in magnets we have compared only two barriers with measurements, and r²SCAN+U was within the measured range for Co in CoO, and 0.4 eV above it for Ni in NiO, where half of that came from a saddle that ended in a higher electronic state."}, "notes": ["The barrier is the least energy, above the lowest form of one isolated vacancy, at which the hops that were found join into an endless path. The energy to make the vacancy, its binding to other defects, and zero-point motion are left out.", "Each energy has its own size correction, for the strain between the defect and its periodic copies, which the potential finds in a cell of 256 atoms. By a sum over point charges, the charge's interaction with its copies makes the barrier too high by about 0.7 eV divided by the static permittivity, which wasn't calculated.", "The search follows a limited number of forms and hops, and can miss a lower path.", "Fixed settings of the search for hops, unless a run says otherwise: BFGS relaxes the defect's forms to 0.015 eV/Å or for 150 steps, whichever comes first. Each hop is first relaxed halfway along, in up to 5 of the roomiest ways past the atoms in between. Only hops that may bear on a barrier, and a few more, get a band, by one of those ways. Another way gets one only if its middle lies below that band's top, so a lower way can be missed. A band starts with 5 to 9 images between its ends, and has springs of 1 eV/Å² and the improved tangent. FIRE moves it to 0.3 eV/Å or for 25 steps, and then, with its top image climbing and looser limits for the others, to 0.04 eV/Å or for 80 steps. A band that passes a resting place is split there. A top image that hasn't settled is then moved on its own, by BFGS. A hop is given up if its ends relax to other places, if over 0.12 eV/Å is left on its top image, or if an atom jumps over 2.2 Å between images. In a larger cell BFGS relaxes each form and saddle to 0.01 eV/Å or for 110 steps, with a saddle kept from moving along its band. Any band still running 120 minutes into the search is stopped, and so is any relaxation at 180 minutes.", "Fixed settings of DFT's correction of a hop: it takes up to 10 quasi-Newton steps, which start from the potential's force constants and move no atom over 0.2 Å. They end once the next is predicted to change the energy by under 0.02 eV, or 0.06 after the last that is allowed, and that change is added. A saddle whose first forces reach 0.15 eV/Å (rms) is also tested by a step off it, if any step is left.", "The remaining notes are on the crystal's structure and ground state.", "A non-collinear magnetic order, of which none was calculated, may be lower.", "r²SCAN can choose the wrong magnetic order, or give one to a crystal that really has none."], "caution": "Some of these results are doubtful; see the notes after them.", "structure": {"cell": {"a": 3.837, "c": 3.162}, "sites": [["Ca", "1a", 0, 0, 0], ["Cu", "1d", 0.5, 0.5, 0.5], ["O", "2e", 0, 0.5, 0.5]], "relaxed_in": "r²SCAN", "starting_structure": "a calculated one from the Materials Project"}, "values": {"barrier_eV": 1.47, "path_crosses_the_crystal": "along c", "hops_calculated_in_DFT": [{"between": "two Ca sites", "length_Å": 3.16, "direction": "along c", "saddle_above_the_lowest_form_eV": 1.47}], "neighbours_of_the_moving_ion": {"at_the_limiting_saddle": "4 O at 2.15 Å and 4 Cu at 2.76 Å", "nearest_other_atom_there": "O at 3.80 Å", "nearest_O_there_had_they_not_moved": "1.92 Å", "nearest_O_when_it_is_on_its_lattice_site": "8 at 2.49 Å"}, "size_correction_in_the_barrier_eV": -0.15, "by_the_learned_potential_alone": {"barrier_eV": 1.45, "energies_along_the_limiting_hop_without_size_correction_eV": [0.0, 0.42, 1.23, 1.6, 1.1, 0.35, 0.0], "limiting_hop_bows_by_Å": 0.0}}, "ground_state": {"method": "r²SCAN", "program": "dft", "energy_above_hull_meV_per_atom": 8, "magnetic_order": "antiferromagnetic"}, "notes_on_the_results": {"notes": ["The supercell has 64 atoms and repeats every 9.9 Å, with the crystal's lattice held. The vacancy is made by removing Ca²⁺, against a uniform background charge, so no polaron goes with it. The crystal's gap is too narrow to tell whether the vacancy keeps that charge, or passes some of it to the bands.", "The potential's own figures, the neighbours at the saddle and the size corrections come from structures that the learned potential PET-OMat relaxed and DFT didn't. The potential was trained on PBE, and has no notion of charge.", "For the saddle, DFT's energy is that of a structure which the potential relaxed and DFT didn't, since DFT's forces on it were already small.", "The supercell's net moment is 0.0 μB with the vacancy at rest, and 0.0 at the saddle. Each was started from one pattern of spins, and other states of the spins or orbitals, which weren't searched, could shift the barrier.", "On the potential's vacancy and saddle, r²SCAN found forces of 0.08 eV/Å (rms). Relaxing the vacancy in r²SCAN moved atoms by up to 0.06 Å. That took 1 step for the vacancy.", "Of 4 candidate hops, the potential has a finished band for 2. With no correction for the cell's size, it has the limiting hop's top at 1.60 eV. The lowest hop that this calculation left to the potential is one of 3.84 Å along a, with its top at 3.17 eV.", "Joining hops into one network in all three directions takes 3.13 eV, by a calculation that rests partly on structures which only the potential relaxed.", "To the potential this lattice is squeezed, with a mean pressure of 4.3 GPa, which can shift its own values. PET-OMat takes no spins as input, and learned mostly from parallel ones.", "In the supercell the potential has 1.60 eV for the saddle that limits its own easiest path, and on the same structures, with no atom moved, a second potential, MACE-MPA-0, has 1.62 eV.", "The remaining notes are on the crystal's structure and ground state.", "Learned potentials relaxed some other structures of this formula and put them higher, and DFT didn't calculate them, so one may still be lower.", "Without a U, the gap in r²SCAN of a compound with moments on an open d shell can be several times too narrow."]}, "run_times": {"this_property": ["The learned potential PET-OMat, relaxations and nudged elastic bands for a vacancy's hops, then single points of the smaller cell in MACE-MPA-0 (63 atoms, at least 2 paths, minima and saddles relaxed again with 255 atoms): 96 s on 16 vCPUs (AMD EPYC).", "The learned potential PET-OMat, finite-difference Hessian to precondition DFT's steps, 2 runs (63 atoms): 44 s each on 4 vCPUs (AMD EPYC).", "r²SCAN single point, 2 runs (63 atoms, 2×2×2 k-mesh, spin-polarised, charged cell): 66 s each on 4 vCPUs (AMD EPYC).", "r²SCAN single point (63 atoms, 2×2×2 k-mesh, spin-polarised, charged cell): 25 s on 16 vCPUs (AMD EPYC).", "Together these used 47 vCPU-minutes."]}}